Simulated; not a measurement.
{"formula": "Cr2Pd9Ag", "space_group": "P4/mmm", "property": "relaxed structure and formation energy", "method": {"name": "r²SCAN", "program": "dft", "known_error": "On magnetic metals in our tests, it missed measured formation enthalpies by 0.08 eV per atom and volumes by 2% on average. Its competing phases and elements may have used any of our builds. Put on one zero, their energies agreed within 0.13 meV per atom in nine of ten, but about one magnetic run in fifty ended in another state."}, "notes": ["A learned potential took the relaxation's first steps, and DFT finished it. No distortion of lower symmetry was looked for, except any that an order of spins or orbitals brings, so the crystal may be unstable against one.", "The hull is built from a list of measured and predicted phases of these elements, in the same method. Most of those were relaxed by a learned potential and then loosely by DFT, which in a few left the potential's cell as it was.", "In our tests the cohesive energies of 22 transition metals missed by 0.4 eV per atom on average, and a compound carries its elements' errors in proportion.", "The states at the Fermi level are averaged over about 0.1 eV.", "A label such as Pd1 counts that element's sites, in the structure's order.", "The formation energy is relative to antiferromagnetic bcc Cr, fcc Pd (ferromagnetic in r²SCAN, unlike the real metal; the moments lower that metal by about 10 meV per Pd atom) and fcc Ag.", "Our list of phases has no other structure of this formula, so none was compared.", "r²SCAN puts the magnetic metals Cr, Fe and Co too low in energy beside many of their compounds, so one that has been made can seem unstable, most of all where that element is among its competing phases. In our tests, the formation energies of CoSb, Co₂P, Zr₂Co, HfCo₂, FeGe, FeSi and Cr₃Si lay about 0.1 to 0.2 eV per atom above measured ones, but those of Pt's alloys with Cr or Fe (CrPt₃, FePt, FePt₃ and Fe₃Pt) lay about as far below.", "r²SCAN can give a metal moments that are too large, or that the real one lacks, and can choose the wrong order."], "structure": {"cell": {"a": 3.915, "c": 11.725}, "sites": [["Cr", "2g", 0, 0, 0.3342], ["Pd", "1c", 0.5, 0.5, 0], ["Pd", "2e", 0, 0.5, 0.5], ["Pd", "2h", 0.5, 0.5, 0.3367], ["Pd", "4i", 0, 0.5, 0.1732], ["Ag", "1a", 0, 0, 0]], "relaxed_in": "r²SCAN", "before_relaxation": {"source": "a calculated one from the Alexandria database", "space_group": "P4/mmm", "cell": {"a": 3.935, "c": 11.841}, "sites": [["Cr", "2g", 0, 0, 0.3354], ["Pd", "1c", 0.5, 0.5, 0], ["Pd", "2e", 0, 0.5, 0.5], ["Pd", "2h", 0.5, 0.5, 0.3372], ["Pd", "4i", 0, 0.5, 0.1746], ["Ag", "1a", 0, 0, 0]]}}, "values": {"formation_energy_eV_per_atom": -0.117, "energy_above_hull_meV_per_atom": 5, "cohesive_energy_eV_per_atom": 4.01, "band_gap_eV": 0.0, "states_at_fermi_level_per_eV_per_atom": 1.35, "unenhanced_sommerfeld_coefficient_mJ_per_K2_per_mol_of_atoms": 3.17, "density_g_per_cm3": 10.81, "volume_Å3_per_atom": 14.97, "magnetic_order": "antiferromagnetic", "kind_of_order_is_decided_in_this_method": true, "net_moment_μB_per_formula_unit": 0.0, "dimensions_of_bonding": 3, "is_polar": false, "nearest_neighbours_Å": {"Cr–Pd": 2.72, "Pd–Pd": 2.74, "Pd–Ag": 2.77}, "neighbours": {"Cr": "12 Pd (4 at 2.72, 4 at 2.76 and 4 at 2.77 Å) [cuboctahedron]", "Pd1": "4 Ag at 2.77 Å and 8 Pd at 2.82 Å [cuboctahedron]", "Pd2": "8 Pd (4 at 2.74 and 4 at 2.77 Å) and 4 Cr at 2.76 Å [cuboctahedron]", "Pd3": "8 Pd at 2.74 Å and 4 Cr at 2.77 Å [cuboctahedron]", "Pd4": "2 Cr at 2.72 Å, 8 Pd (2 at 2.74, 4 at 2.77 and 2 at 2.82 Å) and 2 Ag at 2.82 Å [cuboctahedron]", "Ag": "12 Pd (4 at 2.77 and 8 at 2.82 Å) [cuboctahedron]"}, "shortest_distances_of_other_pairs_Å": {"Cr–Cr": 3.89, "Ag–Ag": 3.91, "Cr–Ag": 3.92}, "lowest_mixture_of_other_formulas": [{"formula": "CrPd3", "space_group": "Pm-3m", "share_of_atoms": 0.533, "formation_energy_eV_per_atom": -0.161, "structure_is_from": "the Materials Project"}, {"formula": "CrPd8", "space_group": "I4/mmm", "share_of_atoms": 0.3, "formation_energy_eV_per_atom": -0.078, "structure_is_from": "OQMD"}, {"formula": "PdAg", "space_group": "R-3m", "share_of_atoms": 0.167, "formation_energy_eV_per_atom": -0.076, "structure_is_from": "the Materials Project"}], "energy_above_that_mixture_meV_per_atom": 5}, "run_times": {"relaxation_and_ground_state": ["The learned potential PET-OMat, first guess at the structure, which DFT may not use (12 atoms): 11 s on 4 vCPUs (AMD EPYC).", "r²SCAN single point, 3 runs (12 atoms, spin-polarised): from 11 s (50 k-points) to 32 s (256 k-points, light settings) on 4 vCPUs (AMD EPYC), summing to 58 s.", "r²SCAN single point, 12 runs (spin-polarised): from 15 s (24 atoms, 128 k-points, light settings) to 33 s (24 atoms, 294 k-points) on 16 vCPUs (AMD EPYC), summing to 4.3 min.", "r²SCAN relaxation, 2 runs (spin-polarised): 14 s (12 atoms, 196 k-points, 5 steps) and 26 s (24 atoms, 100 k-points, 4 steps) on 16 vCPUs (AMD EPYC).", "r²SCAN single point with band energies (24 atoms, 294 k-points, bands at 72 k-points, spin-polarised): 61 s on 16 vCPUs (AMD EPYC).", "Together these used 1.7 vCPU-hours."]}}